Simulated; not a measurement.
{"formula": "Sc4NiCu2Zn", "space_group": "R-3m", "property": "relaxed structure and formation energy", "method": {"name": "r²SCAN", "program": "dft", "known_error": "On alloys and other crystals with few anions or none in our tests, it missed measured formation enthalpies by 0.05 eV per atom and volumes by 1.5% on average. Its competing phases and elements may have used any of our builds. Put on one zero, their energies agreed within 0.13 meV per atom in nine of ten, but about one magnetic run in fifty ended in another state."}, "notes": ["A learned potential took the relaxation's first steps, and DFT finished it. No distortion of lower symmetry was looked for, except any that an order of spins or orbitals brings, so the crystal may be unstable against one.", "The hull is built from a list of measured and predicted phases of these elements, in the same method. Most of those were relaxed by a learned potential and then loosely by DFT, which in a few left the potential's cell as it was.", "In our tests the cohesive energies of 22 transition metals missed by 0.4 eV per atom on average, and a compound carries its elements' errors in proportion.", "The states at the Fermi level are averaged over about 0.1 eV.", "A label such as Sc1 counts that element's sites, in the structure's order.", "The formation energy is relative to hcp Sc (ferromagnetic in r²SCAN, unlike the real metal; the moments lower that metal by about 40 meV per Sc atom), ferromagnetic fcc Ni, fcc Cu and hcp Zn.", "Our list of phases has no other structure of this formula, so none was compared."], "values": {"formation_energy_eV_per_atom": -0.352, "energy_above_hull_meV_per_atom": 2, "cohesive_energy_eV_per_atom": 4.1, "band_gap_eV": 0.0, "states_at_fermi_level_per_eV_per_atom": 0.56, "unenhanced_sommerfeld_coefficient_mJ_per_K2_per_mol_of_atoms": 1.32, "density_g_per_cm3": 5.27, "volume_Å3_per_atom": 16.97, "magnetic_order": "none", "dimensions_of_bonding": 3, "is_polar": false, "nearest_neighbours_Å": {"Sc–Ni": 2.7, "Sc–Cu": 2.75, "Sc–Zn": 2.84}, "neighbours": {"Sc1": "1 Ni at 2.70 Å, 4 Cu (3 at 2.75 and 1 at 2.82 Å), 3 Zn at 2.84 Å and 6 Sc (3 at 3.23 and 3 at 3.36 Å)", "Sc2": "3 Ni at 2.78 Å, 4 Cu (1 at 2.80 and 3 at 2.87 Å), 1 Zn at 2.88 Å and 6 Sc (3 at 3.14 and 3 at 3.23 Å)", "Ni": "8 Sc (2 at 2.70 and 6 at 2.78 Å) [cube]", "Cu": "8 Sc at 2.75 to 2.87 Å and 3 Zn at 3.19 Å", "Zn": "8 Sc (6 at 2.84 and 2 at 2.88 Å) and 6 Cu at 3.19 Å"}, "shortest_distances_of_other_pairs_Å": {"Ni–Cu": 3.29}, "lowest_mixture_of_other_formulas": [{"formula": "ScCu", "space_group": "Pm-3m", "share_of_atoms": 0.5, "formation_energy_eV_per_atom": -0.27, "structure_is_from": "the Materials Project"}, {"formula": "Sc2NiZn", "space_group": "P4/mmm", "share_of_atoms": 0.5, "formation_energy_eV_per_atom": -0.438, "structure_is_from": "Alexandria"}], "energy_above_that_mixture_meV_per_atom": 2}, "structure": {"cell": {"a": 4.583, "c": 22.392}, "sites": [["Sc", "6c", 0, 0, 0.1204], ["Sc", "6c", 0, 0, 0.3712], ["Ni", "3a", 0, 0, 0], ["Cu", "6c", 0, 0, 0.2461], ["Zn", "3b", 0, 0, 0.5]], "relaxed_in": "r²SCAN", "before_relaxation": {"source": "a calculated one from the Alexandria database", "space_group": "R-3m", "cell": {"a": 4.613, "c": 22.543}, "sites": [["Sc", "6c", 0, 0, 0.1204], ["Sc", "6c", 0, 0, 0.3713], ["Ni", "3a", 0, 0, 0], ["Cu", "6c", 0, 0, 0.2458], ["Zn", "3b", 0, 0, 0.5]]}}, "notes_on_the_results": {"notes": ["No lower state came from starting with parallel or opposed spins."]}, "run_times": {"relaxation_and_ground_state": ["The learned potential PET-OMat, first guess at the structure, which DFT may not use (8 atoms): 8 s on 4 vCPUs (AMD EPYC).", "r²SCAN single point, 7 runs: from 8 s (8 atoms, 256 k-points, light settings) to 33 s (16 atoms, 128 k-points, spin-polarised, light settings) on 4 vCPUs (AMD EPYC), summing to 1.9 min.", "r²SCAN single point, 2 runs (16 atoms, 128 k-points, spin-polarised, light settings): 14 to 17 s each on 16 vCPUs (AMD EPYC).", "r²SCAN relaxation (8 atoms, 256 k-points, 5 steps): 26 s on 4 vCPUs (AMD EPYC).", "r²SCAN single point with band energies (8 atoms, 392 k-points, bands at 154 k-points): 33 s on 4 vCPUs (AMD EPYC).", "Together these used 20 vCPU-minutes."]}}